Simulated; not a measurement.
{"formula": "Sr2IrCuC", "space_group": "P4/mmm", "property": "Mössbauer parameters", "of": {"nucleus": "193Ir"}, "method": {"name": "r²SCAN", "program": "dft", "known_error": "These runs use's own PAW data, which differ from the ground state's."}, "notes": ["Spin–orbit coupling is left out, which can move the gradients at and beside Ir. In our tests it moved some heavy elements' by next to nothing, and Bi's in Bi₂Se₃ by over half."], "values": {"sites": {"Ir": {"isomer_shift_mm_per_s": 1.83, "quadrupole_splitting_mm_per_s": -14.19, "Vzz_1e21_V_per_m2": -92.0, "asymmetry": 0, "Vzz_axis": "along c (towards a neighbouring C)"}}}, "structure": {"cell": {"a": 5.459, "c": 3.835}, "sites": [["Sr", "2e", 0, 0.5, 0.5], ["Ir", "1a", 0, 0, 0], ["Cu", "1c", 0.5, 0.5, 0], ["C", "1b", 0, 0, 0.5]], "relaxed_in": "r²SCAN", "starting_structure": "a calculated one from the Alexandria database"}, "ground_state": {"method": "r²SCAN", "program": "dft", "energy_above_hull_meV_per_atom": 95, "magnetic_order": "none"}, "notes_on_the_results": {"notes": ["The parameters are for atoms at rest. Velocities are for the γ ray of 73 keV. The splitting has the sign of eQVzz, for the ground level's tabulated quadrupole moment Q of +751 mb (Stone, IAEA, INDC(NDS)-0833, 2021).", "By Löwdin's projections in the DFT code, Ir's d orbitals hold 7.83 electrons, and dxy + dx²−y² − (dxz + dyz)/2 − dz² is +0.78, with z along the axis of Vzz. These counts move charge from anions to cations, so they compare only between sites with like neighbours, and to about 0.03 electron. A positive imbalance makes Vzz more positive, but uneven p orbitals, which aren't counted, often outweigh it.", "The isomer shift is against Ir metal, from the density at the nucleus by a straight line that is fitted to the measured shifts of 7 sites. So few sites make the known error itself unsure, and five of them are complex ions, which we calculated in salts of our own choice."]}, "run_times": {"this_property": ["r²SCAN single point with electric field gradients (5 atoms, 3,388 k-points): 48 s on 4 vCPUs (Intel Xeon).", "r²SCAN single point with electric field gradients on a coarser k-mesh as a check (5 atoms, 1,620 k-points): 20 s on 4 vCPUs (Intel Xeon).", "r²SCAN single point (5 atoms, 784 k-points): 12 s on 4 vCPUs (AMD EPYC).", "Together these used 5.3 vCPU-minutes."]}}